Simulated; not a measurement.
{"formula": "NaAg(CO3)2", "space_group": "R-3", "property": "electric field gradients and quadrupole couplings", "method": {"name": "r²SCAN", "program": "dft", "known_error": "In our tests on 74 crystals, none a known magnet or with a U, 83 quadrupole couplings lay typically 10% from the measured ones, but small ones can be far off, and in four salts with nearly degenerate d orbitals Fe's Mössbauer splittings were mostly 1.6 to 3 times too large."}, "notes": ["The gradients are for atoms at rest. Vzz is the tensor's principal value of largest size. A coupling is the size of eQVzz/h, for the isotope's tabulated quadrupole moment Q (Stone, IAEA, INDC(NDS)-0833, 2021).", "The gradients are those of the magnetic state, whose order, uneven filling of the orbitals or slight distortion can give a site a gradient or an asymmetry that the structure's symmetry forbids. Where it makes a site's atoms differ, the largest is given. An NQR line leaves out the hyperfine field of that order, which would split it.", "The remaining notes are on the crystal's structure and ground state.", "r²SCAN can choose the wrong magnetic order, or give one to a crystal that really has none."], "caution": "The crystal's structure or ground state is in some doubt; see the notes after the results.", "values": {"sites": {"Na": {"Vzz_1e21_V_per_m2": -0.71, "asymmetry": 0.0, "Vzz_axis": "along c", "isotope": "23Na", "quadrupole_coupling_size_MHz": 1.78, "highest_NQR_line_MHz": 0.889}, "Ag": {"Vzz_1e21_V_per_m2": -0.97, "asymmetry": 0.0}, "C": {"Vzz_1e21_V_per_m2": 2.82, "asymmetry": 0.0}, "O": {"Vzz_1e21_V_per_m2": 10.8, "asymmetry": 0.76, "isotope": "17O", "quadrupole_coupling_size_MHz": 6.66, "highest_NQR_line_MHz": 1.83}}}, "structure": {"cell": {"a": 4.87, "c": 16.443}, "sites": [["Na", "3a", 0, 0, 0], ["Ag", "3b", 0, 0, 0.5], ["C", "6c", 0, 0, 0.2417], ["O", "18f", 0.0027, 0.2644, 0.243]], "relaxed_in": "r²SCAN", "starting_structure": "a calculated one from the Alexandria database"}, "ground_state": {"method": "r²SCAN", "program": "dft", "energy_above_hull_meV_per_atom": 29, "magnetic_order": "ferromagnetic", "kind_of_order_is_decided_in_this_method": false}, "notes_on_the_results": {"notes": ["The remaining notes are on the crystal's structure and ground state.", "The magnetic order is undecided, since the lowest states are too close to rank with confidence.", "Without a U, the gap in r²SCAN of a compound with moments on an open d shell can be several times too narrow."]}, "run_times": {"this_property": ["r²SCAN single point with electric field gradients (10 atoms, 8×8×8 k-mesh, spin-polarised): 12 s on 16 vCPUs (Intel Xeon)."]}}